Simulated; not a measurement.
{"formula": "C6H5BrN2O", "space_group": "P2_1/c", "property": "spin–orbit splittings at the band edges", "method": {"name": "r²SCAN with spin–orbit coupling", "program": "dft", "known_error": "In our tests on 11 semiconductors with no atom heavier than tellurium, r²SCAN's split-off energies were typically 5% under the measured ones (in Carrier and Wei, arXiv:cond-mat/0403409), while its gaps are usually too narrow, and its spin splittings have had only one test against measurement (Sakano et al., arXiv:1205.3005)."}, "notes": ["The bands, and so the gap, were made self-consistent with spin–orbit coupling, with no atom moved.", "The crystal has an inversion, which with time reversal keeps every level twofold, so no band's spins are split.", "The remaining notes are on the crystal's structure and ground state.", "In a crystal of molecules, the gap in r²SCAN+rVV10 was typically 35 to 45% narrower than by G₀W₀ in our tests."], "values": {"r²SCAN_gap_without_the_coupling_eV": 3.5, "r²SCAN_gap_with_the_coupling_eV": 3.49, "valence_top_at": "Γ", "conduction_bottom_at": "Γ", "valence_spin_splitting_meV": 0, "valence_spin_splitting_coefficient_α_eV_Å": 0, "conduction_spin_splitting_meV": 0, "conduction_spin_splitting_coefficient_α_eV_Å": 0}, "structure": {"cell": {"a": 12.791, "b": 6.322, "c": 8.341, "beta": 98.14}, "sites": [["C", "4e", 0.1052, 0.098, 0.1435], ["C", "4e", 0.1843, 0.5167, 0.5598], ["C", "4e", 0.1943, 0.7341, 0.5755], ["C", "4e", 0.2704, 0.6641, -0.0001], ["C", "4e", 0.3203, 0.0021, 0.9143], ["C", "4e", 0.3372, 0.7155, 0.4195], ["H", "4e", 0.0184, 0.135, 0.638], ["H", "4e", 0.092, 0.1638, 0.4756], ["H", "4e", 0.1427, 0.6806, 0.1451], ["H", "4e", 0.2782, 0.4933, 0.0042], ["H", "4e", 0.3993, 0.7128, 0.8625], ["O", "4e", 0.0755, 0.019, 0.2657], ["N", "4e", 0.072, 0.216, 0.5824], ["N", "4e", 0.2455, 0.101, 0.9764], ["Br", "4e", 0.4139, 0.1776, 0.8123]], "relaxed_in": "r²SCAN+rVV10", "starting_structure": "a measured one from the Crystallography Open Database"}, "ground_state": {"method": "r²SCAN+rVV10", "program": "dft", "energy_above_hull_meV_per_atom": 263, "magnetic_order": "none"}, "notes_on_the_results": {"notes": ["Without the coupling, neither edge is a threefold level that lies clear of the other bands, so no split-off energy is given.", "The remaining notes are on the crystal's structure and ground state.", "Its volume ends 6% smaller than in the measured structure from which it began. The calculation leaves out thermal and zero-point expansion."]}, "run_times": {"this_property": ["r²SCAN single point, 2 runs (60 atoms): 8 s (18 k-points) and 10 s (60 k-points) on 16 vCPUs (AMD EPYC).", "r²SCAN single point with band energies, 2 runs (60 atoms, 18 k-points): 8 s (bands at 15 k-points) and 19 s (bands at 42 k-points) on 16 vCPUs (AMD EPYC).", "r²SCAN+SOC single point with band energies (60 atoms, 18 k-points, with a search for the band edges over many further k-points): 19 s on 16 vCPUs (AMD EPYC).", "Together these used 17 vCPU-minutes."]}}